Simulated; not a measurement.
{"formula": "ZnZrN2", "space_group": "P3m1", "property": "doping limits", "method": {"name": "r²SCAN supercells of the charged native defects, at one k-point, corrected for their size, and set against HSE06's band edges", "program": "VASP 6.6.1, with our DFT code for the band edges and the permittivity, and pydefect 0.10.1 for the correction", "known_error": "Where two crystals' limits differed by 0.75 eV or more, the one with the lower value had reached the higher measured carrier density in 26 of 26 p-type pairs, mostly against three oxides, and 36 of 47 n-type ones, and in wide gaps the limits can be too hopeful by 0.7 eV or more."}, "notes": ["The limits are from vacancies of Zn, Zr and N; interstitial Zn, Zr and N; the antisites N on Zn, N on Zr, Zn on N, Zr on N, Zr on Zn and Zn on Zr. Net charges are in brackets, with any spin. With its electrons paired, each is taken at its usual charges, or, if it has none, at growing charges of both signs, up to one that is too great for it, and beyond 4 only as far as its ions' full charges lead. Unpaired electrons are tried where one of those states has a level for them. A listed state needn't be the defect's stable one anywhere in the gap, and at a high charge may include carriers that the host traps beside it. The supercell has 72 atoms, and its images lie 9.8 Å apart. There, at one mean-value k-point, away from Γ, VASP relaxed 141 defect structures with PBEsol, and then, with r²SCAN, each defect's best at each charge that it held. A relaxation stops, often at its first step in the second functional, once it is predicted to gain under 4 meV more in the first or 8 meV in the second, and that gain is counted. One that runs out of steps may have up to 50 meV left. The size correction (after Kumagai and Oba) uses a static permittivity of 14 to 48 by axis.", "A limit is the Fermi level at which the first of these native defects costs nothing, and says nothing of whether a dopant dissolves or is shallow.", "Aligned by the mean electrostatic potential, HSE06's valence-band top lies 0.52 eV below r²SCAN's, and its conduction-band bottom 0.21 eV above r²SCAN's, whose gap is 2.48 eV with the supercell's settings. HSE06 can make a gap this wide too narrow, and both limits too hopeful. In our tests the limits were up to 0.7 eV too hopeful in main-group oxides and nitrides, and the gaps fell shortest in salts, while those of titanates and a tantalate were about right. The chemical potentials are bounded by the crystal's competing phases, calculated in our DFT code with r²SCAN at 0 K, and by N₂ at 1000 K and 1 bar, with free energies from CODATA and the NIST-JANAF tables. Any lower form of its own formula is ignored.", "The remaining notes are on the crystal's structure and ground state.", "The gap in r²SCAN is typically 20 to 30% too narrow, by our tests."], "structure": {"cell": {"a": 3.279, "c": 5.274}, "sites": [["Zn", "1a", 0, 0, 0], ["Zr", "1b", "1/3", "2/3", 0.4479], ["N", "1a", 0, 0, 0.6332], ["N", "1c", "2/3", "1/3", 0.1898]], "relaxed_in": "r²SCAN", "starting_structure": "a calculated one from the Materials Project"}, "values": {"host_band_gap_eV": 3.21, "p_type_limit_above_valence_band_eV": 1.18, "n_type_limit_below_conduction_band_eV": 0.92, "growth_for_these_limits": "the one that needs the least gas"}, "ground_state": {"method": "r²SCAN", "program": "our DFT code", "energy_above_hull_meV_per_atom": 0, "magnetic_order": "none"}, "notes_on_the_results": {"notes": ["p-type limit: 1.18 eV, counted from the valence-band top into the gap. With the Fermi level there, Zr on Zn (2+) costs nothing. This is with chemical potentials, counted from the elements at 0 K, of 0.00 eV for Zn, −3.66 eV for Zr and −0.41 eV for N, in equilibrium with elemental Zn and solid Zr₃N₄ from the Materials Project. By these energies the crystal can't form from N₂ at 1000 K and 1 bar (−1.03 eV for N), so the growth that needs the least of that gas is taken, whether or not it is the best. For p-type doping it is usually the worst.", "In that growth, with the Fermi level at the valence-band top, the formation energies, in the order in which the donors would pin it, are −2.37 eV for Zr on Zn (2+), −2.01 eV for interstitial Zn (2+), −2.54 eV for Zn on N (3+), −2.47 eV for interstitial Zr (4+), −2.46 eV for Zn on N (4+, spin 1/2), −3.07 eV for Zr on N (6+, spin 1/2), −3.33 eV for Zr on N (7+), −1.42 eV for the N vacancy (3+), −2.24 eV for Zn on N (5+), −2.07 eV for Zr on N (5+), −0.67 eV for the N vacancy (2+, spin 1/2), −0.41 eV for interstitial Zr (3+, spin 1/2), −0.51 eV for Zr on N (4+, spin 1/2), 0.14 eV for Zn on N (2+, spin 1/2), 0.19 eV for the N vacancy (+), 1.10 eV for interstitial N (3+), 1.40 eV for Zr on N (3+), 2.09 eV for N on Zn (3+), 1.84 eV for interstitial N (2+, spin 1/2), 3.80 eV for Zr on N (2+, spin 1/2), 3.87 eV for N on Zn (2+, spin 1/2), 2.47 eV for Zn on N (+), 2.75 eV for interstitial N (+), 3.01 eV for N on Zn (+), 4.99 eV for N on Zr (+) and 6.28 eV for Zr on N (+). Where a defect costs more at a greater charge, by these energies it never takes that charge with the Fermi level in the gap. For a lower form of Zr on N (5+) and a lower form of Zr on N (7+) there is only a rough estimate from PBEsol, by which each would pin the Fermi level later. Zr on Zn (2+) has 4 N at 2.02 to 2.10 Å, where Zn had 4 N at 1.93 to 2.14 Å.", "n-type limit: 0.92 eV, counted from the conduction-band bottom into the gap. With the Fermi level there, Zn on Zr (2−) costs nothing. This is in the same growth.", "In that growth, with the Fermi level at the conduction-band bottom, the formation energies, in the order in which the acceptors would pin it, are −1.85 eV for Zn on Zr (2−), −1.47 eV for the Zn vacancy (2−), −2.07 eV for the Zr vacancy (4−), 0.23 eV for N on Zr (5−), 0.42 eV for N on Zn (3−), 0.75 eV for N on Zr (4−, spin 1/2), 0.70 eV for the Zr vacancy (3−, spin 1/2), 1.13 eV for interstitial N (3−), 2.21 eV for the N vacancy (3−), 2.30 eV for N on Zr (3−), 1.64 eV for N on Zn (2−, spin 1/2), 1.80 eV for the N vacancy (2−, spin 1/2), 3.11 eV for Zn on N (3−), 2.36 eV for interstitial N (2−, spin 1/2), 1.30 eV for Zn on Zr (−, spin 1/2), 2.99 eV for N on Zr (2−, spin 1/2), 1.59 eV for interstitial N (−), 6.63 eV for Zr on N (4−, spin 3/2), 3.45 eV for Zn on N (2−, spin 1/2), 2.11 eV for the N vacancy (−), 7.20 eV for Zr on N (3−), 2.93 eV for N on Zn (−), 7.48 eV for Zr on N (2−, spin 1/2), 4.06 eV for Zn on N (−), 4.31 eV for N on Zr (−) and 7.85 eV for Zr on N (−). Where a defect costs more at a greater charge, by these energies it never takes that charge with the Fermi level in the gap. Zn on Zr (2−) has 3 N at 1.99 Å, where Zr had 6 N at 2.13 to 2.33 Å (of which 3 N are now 2.86 Å away), and lies 0.6 Å off the site.", "N on Zr (3+) and N on Zr (2+) are left out, since each doesn't hold that charge here, and takes electrons from the valence band or from distant atoms. N on Zn (5−), N on Zn (4−), N on Zr (7−) and N on Zr (6−) are left out, since each doesn't hold that charge here, and gives electrons to the conduction band or to distant atoms. Whether a defect holds a charge was tested only in PBEsol or r²SCAN, so a state that is left out might be held with the Fermi level between r²SCAN's band edge and HSE06's. A hole or an electron in a wide orbital that is made of a band's own states is taken to move with that band's edge from r²SCAN to HSE06. The formation energies above include that change, which is 1.04 eV for Zn on N (5+), 0.21 eV for Zn on N (2+, spin 1/2), 0.52 eV for Zn on N (4+, spin 1/2), 0.41 eV for the N vacancy (3−), 0.52 eV for the Zr vacancy (3−, spin 1/2), 0.52 eV for Zn on Zr (−, spin 1/2), 0.41 eV for Zr on N (3−), 0.21 eV for Zr on N (2−, spin 1/2) and 0.21 eV for Zr on N (4−, spin 3/2)."]}, "run_times": {"this_property": ["Our DFT code, r²SCAN single point (4 atoms, 240 k-points): 5 s on 4 vCPUs (AMD EPYC).", "Our DFT code, HSE06 single point with band energies, 2 runs (4 atoms, 240 k-points): 15 s (bands at 1 k-point) and 16 s (bands at 2 k-points) on 16 vCPUs (AMD EPYC).", "Our DFT code, r²SCAN single point with band energies (4 atoms, 450 k-points, bands at 4 k-points): 5 s on 4 vCPUs (AMD EPYC).", "Our DFT code, r²SCAN DFPT Γ-point phonons, permittivity and Born charges with their ground state (4 atoms, 240 k-points, further k-points of its own for the field's response): 20 s on 4 vCPUs (AMD EPYC).", "pydefect, finite-size charge corrections, 200 runs: 2 to 4 s each on 4 vCPUs, summing to 9.5 min.", "Its runs, timed or not, include those on the perfect crystal, and any on an element, but not those behind its hull of competing phases."]}}